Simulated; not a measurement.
{"formula": "ZnPtF6", "space_group": "R-3", "property": "point defect", "of": {"defect": "interstitial Pt"}, "method": {"name": "r²SCAN supercell at one k-point, searched from several starting structures in PBEsol, corrected for its size, and set against HSE06's band edges", "program": "VASP 6.6.1, with our DFT code for the band edges and the permittivity, and pydefect 0.10.1 for the correction", "known_error": "This sort of defect wasn't checked systematically, but donors' levels deeper than 0.1 eV were 0.4 eV from measured ones on average, and anion vacancies' 0.6 eV; formation energies were 0.5 eV off for Schottky and Frenkel pairs, nearly all in halides, and a like calculation of neutral oxygen vacancies was 0.8 eV off."}, "notes": ["Charges from +4 to −2 were calculated, in a supercell of 64 atoms whose images lie 9.9 Å apart. There, at one k-point, VASP relaxed 16 defect structures with PBEsol, and then, with r²SCAN, the best at each charge that the defect held. A relaxation stops, often at its first step in the second functional, once it is predicted to gain under 4 meV more in the first or 8 meV in the second, and that gain is counted. One that runs out of steps may have up to 50 meV left. The size correction (after Kumagai and Oba) uses a static permittivity of 5.3 to 6.1 by axis.", "The band edges are HSE06's, by our DFT code, 4.4 eV apart. Aligned by the mean electrostatic potential, HSE06's valence-band top lies 1.16 eV below r²SCAN's, and its conduction-band bottom 0.57 eV above r²SCAN's, whose gap is 2.62 eV with the supercell's settings. These values leave out spin–orbit coupling, which narrows the ground state's gap by 0.11 eV. Unless it is said below, a deep level stays put while those edges move, so its depth changes by that edge's shift.", "Each charge's spin was chosen in PBEsol, at a k-point that splits degenerate levels, so a higher one may be the true one. Only a few of its possible places were calculated, so a lower one may have been missed. Only the nearest neighbours are listed, so longer bonds may be left out.", "The remaining notes are on the crystal's structure and ground state.", "In our tests on compounds of Rh, Ir, Pd, Pt or Au with oxygen or a halogen, the gap in r²SCAN was typically 30 to 50% narrower than HSE06's, which may itself be too wide.", "With spin–orbit coupling a gap in r²SCAN is usually too narrow, so it needn't be nearer the real one than the gap without."], "caution": "Some of these results are doubtful; see the notes after them.", "values": {"stable_charges": null, "transition_levels": null, "formation_energy_with_fermi_level_at_valence_band_top_eV": null, "formation_energy_with_fermi_level_in_mid_gap_eV": null}, "structure": {"cell": {"a": 4.971, "c": 13.79}, "sites": [["Zn", "3a", 0, 0, 0], ["Pt", "3b", 0, 0, 0.5], ["F", "18f", 0.0084, 0.3556, 0.2488]], "relaxed_in": "r²SCAN", "starting_structure": "a measured one from the Crystallography Open Database"}, "ground_state": {"method": "r²SCAN", "program": "our DFT code", "energy_above_hull_meV_per_atom": 0, "magnetic_order": "none"}, "notes_on_the_results": {"notes": ["The defect's levels aren't settled, since at a charge of −2 a run didn't finish or didn't settle.", "The study goes on without counting those runs of the defect, so none of the numbers below is settled. As the Fermi level rises through the gap, the defect's charge goes from +3 to +1, then 0, then −1. (+3/+1) lies 1.25 eV above the valence-band top and 3.11 eV below the conduction-band bottom. It takes more than one electron at once (negative U), and there the charge +2 lies 0.14 eV higher. (+1/0) lies 2.49 eV above the valence-band top and 1.87 eV below the conduction-band bottom. (0/−1) lies 3.32 eV above the valence-band top and 1.04 eV below the conduction-band bottom.", "At a charge of +3, with one unpaired electron and 72% of the atoms' spin on one Pt, it has 6 F at 1.98 to 2.27 Å, and one Zn atom has moved 1.9 Å away from it. At a charge of +1, with one unpaired electron and 80% of the atoms' spin on one Pt, it has 4 F at 1.91 to 2.31 Å. At a charge of 0, it has 3 F at 1.91 to 2.26 Å, and 3 F atoms have moved 0.6 to 0.7 Å off their sites. At a charge of −1, with one unpaired electron and 73% of the atoms' spin on one Pt, it has 3 F at 1.92 to 2.03 Å, and 3 F atoms have moved 0.7 to 0.8 Å off their sites.", "Formation energy, not settled: 4.12 eV with the Fermi level in mid-gap (−0.56 eV at the valence-band top and 3.39 eV at the conduction-band bottom), under the conditions of growth that favour the defect most, with a chemical potential, counted from the element at 0 K, of 0.00 eV for Pt, in equilibrium with elemental Pt. Under the conditions that favour it least, it costs 3.52 eV more. Where the energy is below zero, the defect would form until it had moved the Fermi level.", "At a charge of 0 the defect can capture a hole from the valence-band top, which frees 2.49 eV. Its luminescence isn't settled, since its levels aren't, so these numbers are only for information. The atoms then move, by 4.2 amu^½ Å in mass-weighted distance, and give 0.79 eV to phonons, so the emission peaks at 1.70 eV. Of that relaxation, 0.29 eV is the correction for the cell's size, mostly for the ions' polarisation beyond it. The motion and its forces are only those within the cell. By the forces that set off that motion, the phonons' mean energy is 35 meV, and so the Huang–Rhys factor is 23. That makes the band 0.39 eV wide at half its height in the cold, and 0.51 eV at 300 K. The two states' parabolas cross 0.91 eV up, which is the classical barrier to capture without light. Any error in HSE06's gap passes into these energies.", "At a charge of −2 at least one starting structure didn't settle, or rearranged the whole cell, and is left out. Where Pt has a partly filled d or f shell, its levels are less sure, since r²SCAN misplaces such a shell."]}, "run_times": {"this_property": ["Our DFT code, r²SCAN single point (8 atoms, 98 k-points): 3 s on 4 vCPUs (Intel Xeon).", "Our DFT code, HSE06 single point with band energies (8 atoms, 98 k-points, bands at 1 k-point): 16 s on 16 vCPUs (Intel Xeon).", "Our DFT code, r²SCAN single point with band energies (8 atoms, 6×6×6 k-mesh, bands at 4 k-points): 5 s on 4 vCPUs (Intel Xeon).", "Our DFT code, r²SCAN DFPT Γ-point phonons, permittivity and Born charges with their ground state (8 atoms, 196 k-points): 1.9 min on 16 vCPUs (Intel Xeon).", "pydefect, finite-size charge corrections, 20 runs: 2 to 3 s each on 4 vCPUs (AMD EPYC), summing to 41 s.", "Its runs, timed or not, include those on the perfect crystal, and any on an element, but not those behind its hull of competing phases."]}}